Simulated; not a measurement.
{"material": "amorphous Ho₀.₇Al₀.₃O₁.₅ on GaN", "family": "amorphous insulators on GaN and silicon carbide", "design": {"channel": "GaN", "host": "Ho", "guest": "Al", "share": 0.3, "nitrogen": 0}, "what": "one cell of amorphous Ho₀.₇Al₀.₃O₁.₅", "formula": "Al12Ho28O60", "method": "Quenched from the melt with the learned potential PET-MAD, which also gave the vibrations, and relaxed with its cell in r²SCAN (our DFT code). The gap with vibrations is from one snapshot, so its difference from the gap at rest is noisy. A gap is at Γ. It passes over one filled level for every 20 anions, and up to as many empty ones that are spread over fewer than ten atoms. The optical permittivity is from r²SCAN in VASP.", "check_against_measurements": {"summary": "Barriers for holes were compared with 18 photoemission values from three groups, mostly of simple oxides on GaN. A change of insulator within one group's values was 0.63 eV off, against 1.03 eV for predicting no change, but among the metal oxides alone it was hardly better than predicting no change. Barriers for electrons failed the same check (1.6 eV off, no better than no change), and oxynitrides, the interface's own dipole and the other properties are unchecked.", "properties": {"barrier for holes": {"bar": "missed, with an error in a change of 0.63 eV, where 0.5 was allowed and predicting no change gives 1.03", "least_change_taken_as_resolved": "0.65 eV"}}, "failed": {"barrier for electrons": "an error in a change of 1.63 eV, against a bar of 0.50 and 1.60 for predicting no change"}}, "known_limit": "Against 12 measured cases on GaN and SiC, ten of this method's conduction edges were within about 0.8 eV, as often high as low. MgO's was about 3 eV too low, and that of an oxide of Al and Ti 1.5 eV too high. So a change in the barrier for electrons between insulators was no better than predicting none. Where our DFT code holds a lanthanide's 4f shell in the core, it uses pslibrary's PAW files with an added f projector. That projector was set by agreement with VASP, so a repeat in VASP isn't wholly independent.", "caveats": ["The learned potential treated Ho as Y. DFT has Ho with its 4f shell in the core, so the edges leave out any 4f levels.", "By our own rule, a cell is partly crystallised if its cations' strongest Bragg peak is over half a perfect crystal's. Glassy ones have 0.15 to 0.4 of it, and some lie between.", "The hybrid's gaps of these glasses can miss those of real films by about 2 eV either way. Silica's is 9.9 eV against a measured 8.9 (Afanas'ev and Stesmans, 2000), and MgO's barriers on GaN are 2.3 eV for holes and 0.1 for electrons, against a measured 1.2 and 2.8 (Supardan and colleagues, 2019)."], "quench_ps": 14.1, "partly_crystallised": false, "density_g_cm3": 7.45, "optical_permittivity_zz": 3.585, "gap_ev": {"r2scan": 4.202, "hse06": 5.196, "dielectric_dependent_pbe0": 6.196, "dielectric_dependent_pbe0_with_vibrations": 6.038}, "cations": {"Al": {"anions_around": 4.667, "median_bond_angstrom": 1.817}, "Ho": {"anions_around": 6.643, "median_bond_angstrom": 2.29}}, "largest_force_left_ev_angstrom": 0.415, "structure_from_learned_potential": {"lattice_angstrom": [[11.119, 0.0, 0.0], [0.0, 11.119, 0.0], [0.0, 0.0, 11.119]], "sites_fractional": [["O", 0.0739, 0.7145, 0.9334], ["Al", 0.0877, 0.3315, 0.8451], ["Ho", 0.8505, 0.032, 0.4059], ["Al", 0.9427, 0.7613, 0.2404], ["O", 0.5094, 0.1083, 0.7217], ["O", 0.8443, 0.7685, 0.7149], ["O", 0.7402, 0.6354, 0.4962], ["Al", 0.1579, 0.691, 0.5268], ["Al", 0.0488, 0.563, 0.9758], ["Ho", 0.3079, 0.3732, 0.072], ["O", 0.757, 0.4479, 0.2284], ["O", 0.7812, 0.4677, 0.9427], ["Ho", 0.0982, 0.1235, 0.6289], ["Ho", 0.3331, 0.9331, 0.8677], ["O", 0.6999, 0.3786, 0.4979], ["O", 0.961, 0.9221, 0.2618], ["O", 0.6953, 0.9682, 0.3], ["O", 0.0208, 0.481, 0.8461], ["Ho", 0.6531, 0.7766, 0.3945], ["O", 0.2766, 0.083, 0.3108], ["Ho", 0.3978, 0.8483, 0.5857], ["Al", 0.8227, 0.9355, 0.6555], ["O", 0.9372, 0.5391, 0.5903], ["O", 0.5708, 0.4987, 0.0632], ["O", 0.2225, 0.3908, 0.7582], ["Ho", 0.1218, 0.4319, 0.5794], ["O", 0.251, 0.0777, 0.7408], ["Ho", 0.8443, 0.4812, 0.4119], ["O", 0.0862, 0.7382, 0.1729], ["Ho", 0.6885, 0.9115, 0.0968], ["O", 0.0902, 0.0973, 0.1401], ["O", 0.1871, 0.5738, 0.4199], ["Ho", 0.1536, 0.9211, 0.3352], ["O", 0.6816, 0.5493, 0.7355], ["O", 0.5028, 0.8582, 0.755], ["O", 0.0127, 0.3902, 0.3758], ["O", 0.5532, 0.6659, 0.2583], ["Ho", 0.0503, 0.8277, 0.7715], ["O", 0.7084, 0.2186, 0.0124], ["O", 0.4437, 0.3009, 0.9333], ["O", 0.95, 0.6484, 0.3486], ["Ho", 0.359, 0.2489, 0.7639], ["Ho", 0.365, 0.2664, 0.3782], ["O", 0.4464, 0.4527, 0.414], ["Ho", 0.373, 0.6325, 0.3653], ["O", 0.9605, 0.9994, 0.7239], ["Al", 0.9429, 0.0441, 0.1528], ["O", 0.4992, 0.0197, 0.1974], ["O", 0.2086, 0.6006, 0.6431], ["Al", 0.3419, 0.0157, 0.1813], ["O", 0.9587, 0.2582, 0.9345], ["O", 0.206, 0.2595, 0.5054], ["Ho", 0.6353, 0.218, 0.6002], ["O", 0.2476, 0.8179, 0.7322], ["O", 0.1888, 0.2448, 0.94], ["O", 0.2082, 0.3412, 0.2353], ["O", 0.645, 0.7431, 0.9938], ["O", 0.5021, 0.3609, 0.6805], ["O", 0.7267, 0.9573, 0.7844], ["Ho", 0.5621, 0.4452, 0.2497], ["O", 0.0154, 0.2882, 0.6989], ["O", 0.7783, 0.0783, 0.5795], ["O", 0.8495, 0.003, 0.0349], ["O", 0.1982, 0.5162, 0.0001], ["O", 0.8936, 0.1668, 0.2451], ["Ho", 0.0867, 0.2183, 0.3215], ["Ho", 0.4596, 0.6611, 0.0591], ["Ho", 0.7551, 0.5943, 0.089], ["Ho", 0.8516, 0.3277, 0.0856], ["O", 0.1433, 0.9465, 0.9524], ["Al", 0.8807, 0.7026, 0.5638], ["Ho", 0.5928, 0.423, 0.8722], ["O", 0.0318, 0.77, 0.5713], ["Al", 0.5772, 0.9931, 0.7982], ["O", 0.3455, 0.5523, 0.1883], ["Al", 0.1711, 0.8051, 0.0493], ["O", 0.2543, 0.7976, 0.453], ["O", 0.4894, 0.6887, 0.5254], ["Al", 0.5537, 0.0307, 0.3479], ["Ho", 0.5739, 0.5105, 0.571], ["O", 0.3264, 0.0814, 0.0378], ["Ho", 0.5266, 0.1686, 0.0502], ["O", 0.2653, 0.8797, 0.175], ["O", 0.4649, 0.5929, 0.8615], ["O", 0.5487, 0.9929, 0.9532], ["O", 0.3092, 0.7619, 0.9735], ["O", 0.7956, 0.7632, 0.1862], ["O", 0.0489, 0.0591, 0.4469], ["Ho", 0.1068, 0.5271, 0.2497], ["O", 0.7367, 0.2783, 0.7646], ["O", 0.4565, 0.2893, 0.1956], ["O", 0.508, 0.9127, 0.4393], ["Ho", 0.8541, 0.4385, 0.7506], ["Ho", 0.2726, 0.6039, 0.8241], ["Al", 0.1698, 0.1011, 0.005], ["O", 0.9615, 0.5199, 0.1005], ["Ho", 0.831, 0.1327, 0.8601], ["O", 0.532, 0.1662, 0.4236], ["O", 0.8176, 0.8577, 0.5075], ["Ho", 0.6542, 0.7295, 0.7986]]}, "structure_after_r2scan": {"lattice_angstrom": [[11.268, 0.138, 0.139], [0.138, 10.994, 0.128], [0.139, 0.128, 10.623]], "sites_fractional": [["O", 0.0793, 0.7063, 0.9207], ["Al", 0.0902, 0.3093, 0.8588], ["Ho", 0.8548, 0.0392, 0.3935], ["Al", 0.9357, 0.7445, 0.2299], ["O", 0.4935, 0.1034, 0.7153], ["O", 0.8615, 0.7631, 0.7064], ["O", 0.7467, 0.6303, 0.495], ["Al", 0.1769, 0.6979, 0.5281], ["Al", 0.0287, 0.5676, 0.9901], ["Ho", 0.3207, 0.3893, 0.0762], ["O", 0.7753, 0.4274, 0.2305], ["O", 0.778, 0.4681, 0.9518], ["Ho", 0.1124, 0.1089, 0.6304], ["Ho", 0.3299, 0.944, 0.8644], ["O", 0.7031, 0.3706, 0.4793], ["O", 0.9469, 0.9128, 0.2517], ["O", 0.6983, 0.9802, 0.2909], ["O", 0.0054, 0.4561, 0.8795], ["Ho", 0.6558, 0.7827, 0.3935], ["O", 0.2681, 0.0868, 0.3055], ["Ho", 0.3929, 0.8492, 0.5783], ["Al", 0.8309, 0.927, 0.645], ["O", 0.9463, 0.534, 0.5947], ["O", 0.5663, 0.4894, 0.1029], ["O", 0.212, 0.4063, 0.7646], ["Ho", 0.1121, 0.4126, 0.571], ["O", 0.1895, 0.1556, 0.8195], ["Ho", 0.8566, 0.475, 0.4071], ["O", 0.0918, 0.7489, 0.1797], ["Ho", 0.6769, 0.9011, 0.0958], ["O", 0.091, 0.0638, 0.1306], ["O", 0.2032, 0.5606, 0.4508], ["Ho", 0.1402, 0.9106, 0.3192], ["O", 0.672, 0.5447, 0.7449], ["O", 0.4975, 0.8463, 0.7524], ["O", 0.0236, 0.3763, 0.3845], ["O", 0.5404, 0.7153, 0.2452], ["Ho", 0.0711, 0.8278, 0.7552], ["O", 0.6825, 0.2418, 0.0317], ["O", 0.4323, 0.2921, 0.9235], ["O", 0.9529, 0.6527, 0.3682], ["Ho", 0.3551, 0.2656, 0.7419], ["Ho", 0.3577, 0.2647, 0.3802], ["O", 0.4676, 0.4449, 0.401], ["Ho", 0.3929, 0.6285, 0.3612], ["O", 0.961, 0.9936, 0.7157], ["Al", 0.9383, 0.0328, 0.1309], ["O", 0.4932, 0.0116, 0.1969], ["O", 0.2335, 0.6991, 0.6797], ["Al", 0.3389, 0.0114, 0.1774], ["O", 0.9629, 0.2134, 0.9372], ["O", 0.2422, 0.2489, 0.552], ["Ho", 0.6372, 0.2179, 0.5999], ["O", 0.2361, 0.9489, 0.6791], ["O", 0.1654, 0.2782, 0.0147], ["O", 0.2267, 0.3546, 0.263], ["O", 0.6449, 0.7317, 0.9816], ["O", 0.5096, 0.363, 0.6758], ["O", 0.7196, 0.945, 0.7683], ["Ho", 0.5981, 0.3598, 0.274], ["O", 0.0114, 0.2837, 0.6986], ["O", 0.7838, 0.0818, 0.579], ["O", 0.834, 0.9972, 0.0189], ["O", 0.1694, 0.5209, 0.0399], ["O", 0.8985, 0.1657, 0.2226], ["Ho", 0.0935, 0.2109, 0.28], ["Ho", 0.4558, 0.6644, 0.0634], ["Ho", 0.7348, 0.5886, 0.1068], ["Ho", 0.8465, 0.3144, 0.0728], ["O", 0.1452, 0.9356, 0.9366], ["Al", 0.8993, 0.7003, 0.5379], ["Ho", 0.5904, 0.4136, 0.8922], ["O", 0.0445, 0.7775, 0.549], ["Al", 0.57, 0.9826, 0.7862], ["O", 0.3241, 0.5782, 0.1886], ["Al", 0.1761, 0.8034, 0.0423], ["O", 0.2685, 0.7918, 0.4308], ["O", 0.5017, 0.6885, 0.5213], ["Al", 0.5591, 0.0377, 0.3434], ["Ho", 0.5876, 0.5121, 0.565], ["O", 0.3215, 0.0768, 0.0246], ["Ho", 0.5138, 0.158, 0.0379], ["O", 0.2727, 0.8727, 0.166], ["O", 0.4227, 0.5349, 0.9127], ["O", 0.5484, 0.9821, 0.9488], ["O", 0.3105, 0.7612, 0.9507], ["O", 0.7802, 0.7562, 0.2041], ["O", 0.0499, 0.0713, 0.4307], ["Ho", 0.129, 0.5403, 0.2529], ["O", 0.738, 0.2755, 0.7667], ["O", 0.4474, 0.271, 0.1901], ["O", 0.5219, 0.9302, 0.4578], ["Ho", 0.8549, 0.4351, 0.7568], ["Ho", 0.2531, 0.5857, 0.8479], ["Al", 0.1663, 0.1149, 0.9878], ["O", 0.942, 0.5817, 0.127], ["Ho", 0.8407, 0.1149, 0.8339], ["O", 0.5512, 0.1845, 0.403], ["O", 0.8228, 0.8584, 0.4935], ["Ho", 0.6751, 0.7338, 0.7829]]}, "run_times": ["r²SCAN and HSE06 on the channel's crystal in our DFT code (4 atoms): 11 s on 16 vCPUs (Intel Xeon).", "melt, quench and vibrations of the glass with PET-MAD, 6 runs (100 atoms): 816 to 1,020 s each on 4 vCPUs (Intel Xeon).", "r²SCAN relaxation of the glass in our DFT code, 6 runs (100 atoms): 86 to 405 s each on 16 vCPUs (AMD EPYC).", "levels of the glass in our DFT code, once with HSE06 and twice with dielectric-dependent PBE0, 6 runs (100 atoms): 172 to 600 s each on 16 vCPUs (AMD EPYC, Intel Xeon).", "melt and quench of the insulator on the channel with PET-MAD, 10 runs (287 atoms): 659 to 1,986 s each on 16 vCPUs (AMD EPYC, Intel Xeon).", "r²SCAN relaxation of the stack in our DFT code, 10 runs (377 atoms): 459 to 1,254 s each on 16 vCPUs (AMD EPYC, Intel Xeon)."]}